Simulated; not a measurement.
{"formula": "MgSO4·H2O", "space_group": "C2/c", "property": "quasiparticle band gap", "method": {"name": "G₀W₀ from r²SCAN, without phonons or spin–orbit coupling", "program": "dft", "known_error": "In our tests on 11 crystals to which it gave over 7 eV, G₀W₀ from r²SCAN missed the measured band gap by 0.45 eV on average and by up to 0.9, and was too wide in all five oxides and too narrow in three of four fluorides."}, "notes": ["Excitons absorb light below this gap: by some tens of meV in a covalent semiconductor, by up to several tenths of an eV in an oxide, and by 1 to 4 eV where molecular ions or separate groups, such as NO₂⁻ or VO₄³⁻, hold them.", "The DFT code gives the quasiparticle levels, and our own scripts extrapolate them in plane waves and k-points and interpolate them onto a denser mesh of k-points.", "Coordinates of k are in the reciprocal axes of the conventional cell."], "caution": "Some of these results are doubtful; see the notes after them.", "structure": {"cell": {"a": 6.783, "b": 7.775, "c": 7.507, "beta": 116.09}, "sites": [["Mg", "4c", 0.25, 0.25, 0], ["H", "8f", 0.0875, 0.0439, 0.7057], ["S", "4e", 0, 0.4113, 0.25], ["O", "4e", 0, 0.8812, 0.25], ["O", "8f", 0.0259, 0.3037, 0.1013], ["O", "8f", 0.1972, 0.477, 0.8466]], "relaxed_in": "r²SCAN", "starting_structure": "a measured one from the Crystallography Open Database"}, "values": {"band_gap_eV": 9.62, "gap_type": "direct, or nearly so", "valence_top_at": "Γ", "conduction_bottom_at": "Γ", "least_direct_gap_eV": 9.62, "numerical_error_eV": 0.09, "quasiparticle_weight_at_valence_top": 0.82, "quasiparticle_weight_at_conduction_bottom": 0.88, "gap_between_the_same_states_in_r²SCAN_eV": 6.45, "gap_between_the_same_states_with_bare_exchange_eV": 16.5}, "ground_state": {"method": "r²SCAN", "program": "dft", "energy_above_hull_meV_per_atom": 0, "band_gap_eV": 6.45, "magnetic_order": "none"}, "notes_on_the_results": {"notes": ["Other k-points, in another valley or along a flat band, lie so near an edge in energy that whether the gap is direct is too close to tell. Taken at face value, the valence band is 0.05 eV lower at a point near k = (0.17, 0.17, 0.17) than at Γ.", "On 30 k-points, with the screening and the empty bands cut off at 100 eV, G₀W₀'s gap is an unconverged 9.00 eV. Extrapolating the mesh, from 16 and 30 points, changes that by −0.01 eV. Extrapolating the basis, by runs with harder PAW files and cutoffs of up to 260 eV on a coarser mesh, and by a remainder that is fitted to higher cutoffs in small cells, changes it by +0.63 eV. The numerical error is about ±0.09 eV, mostly from the basis.", "Leaving out phonons usually makes so wide a gap wider than the real one, but G₀W₀ itself can fall short here, and the two errors then partly cancel: against measured gaps with the phonons' narrowing removed, G₀W₀ from r²SCAN was 0.3 eV too narrow in MgO and 0.9 in LiF."]}, "run_times": {"this_property": ["G₀W₀@r²SCAN quasiparticle energies with their ground state, 5 runs (18 atoms): from 7 s (4 k-points, 452 bands, 100 eV screening cutoff) to 61 s (30 k-points, 452 bands, 100 eV screening cutoff) on 4 vCPUs (Intel Xeon), summing to 2.0 min.", "G₀W₀@r²SCAN quasiparticle energies with their ground state (18 atoms, 4 k-points, 1,740 bands, 260 eV screening cutoff): 23 s on 16 vCPUs (Intel Xeon).", "r²SCAN single point with band energies (18 atoms, 63 k-points, bands at 13 k-points): 15 s on 4 vCPUs (Intel Xeon).", "Together these used 15 vCPU-minutes."]}}